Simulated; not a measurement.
{"formula": "K2LiRh3F12", "space_group": "R-3m", "property": "relaxed structure and formation energy", "method": {"name": "r²SCAN", "program": "dft", "known_error": "On oxides and halides in our tests, it missed measured formation enthalpies by 0.07 eV per atom and volumes by 1% on average. Its competing phases and elements may have used any of our builds. Put on one zero, their energies agreed within 0.13 meV per atom in nine of ten, but about one magnetic run in fifty ended in another state."}, "notes": ["A learned potential took the relaxation's first steps, and DFT finished it. No distortion of lower symmetry was looked for, except any that an order of spins or orbitals brings, so the crystal may be unstable against one.", "The hull is built from a list of measured and predicted phases of these elements, in the same method. Most of those were relaxed by a learned potential and then loosely by DFT, which in a few left the potential's cell as it was.", "In our tests the cohesive energies of 22 transition metals missed by 0.4 eV per atom on average, and a compound carries its elements' errors in proportion.", "A label such as F1 counts that element's sites, in the structure's order.", "The formation energy is relative to bcc K, bcc Li, fcc Rh and F₂ molecules.", "Our list of phases has no other structure of this formula, so none was compared.", "In our tests on compounds of Rh, Ir, Pd, Pt or Au with oxygen or a halogen, the gap in r²SCAN was typically 30 to 50% narrower than HSE06's, which may itself be too wide."], "structure": {"cell": {"a": 7.177, "c": 17.887}, "sites": [["K", "6c", 0, 0, 0.3493], ["Li", "3a", 0, 0, 0], ["Rh", "9d", 0.5, 0, 0.5], ["F", "18h", 0.1376, 0.8624, 0.1948], ["F", "18h", 0.1366, 0.8634, 0.9408]], "relaxed_in": "r²SCAN", "before_relaxation": {"source": "a calculated one from the Alexandria database", "space_group": "R-3m", "cell": {"a": 7.307, "c": 18.176}, "sites": [["K", "6c", 0, 0, 0.3525], ["Li", "3a", 0, 0, 0], ["Rh", "9d", 0.5, 0, 0.5], ["F", "18h", 0.138, 0.862, 0.193], ["F", "18h", 0.1393, 0.8607, 0.9414]]}}, "values": {"formation_energy_eV_per_atom": -2.249, "energy_above_hull_meV_per_atom": 46, "cohesive_energy_eV_per_atom": 3.92, "band_gap_eV": 1.75, "gap_is_direct": true, "least_direct_gap_eV": 1.75, "density_g_per_cm3": 3.88, "volume_Å3_per_atom": 14.78, "magnetic_order": "none", "dimensions_of_bonding": 3, "is_polar": false, "nearest_neighbours_Å": {"Rh–F": 1.96, "Li–F": 2.0, "K–F": 2.79}, "neighbours": {"K": "9 F (3 at 2.79, 3 at 3.25 and 3 at 3.28 Å) [6 more F at 3.69 Å]", "Li": "6 F at 2.00 Å [LiF₆ octahedron, angles 85 to 95°]", "Rh": "6 F (2 at 1.96 and 4 at 1.98 Å) [RhF₆ octahedron, angles 82 to 98°]", "F1": "2 Rh at 1.98 Å (130° apart) and 2 K at 3.25 and 3.28 Å", "F2": "1 Rh at 1.96 Å, 1 Li at 2.00 Å and 1 K at 2.79 Å"}, "shortest_distances_of_other_pairs_Å": {"Rh–Rh": 3.59, "Li–Rh": 3.63, "K–Rh": 3.87}, "lowest_mixture_of_other_formulas": [{"formula": "K2LiRhF6", "space_group": "Fm-3m", "share_of_atoms": 0.556, "formation_energy_eV_per_atom": -2.682, "structure_is_from": "the Materials Project"}, {"formula": "RhF3", "space_group": "R-3c", "share_of_atoms": 0.444, "formation_energy_eV_per_atom": -1.811, "structure_is_from": "the Materials Project"}], "energy_above_that_mixture_meV_per_atom": 46}, "notes_on_the_results": {"notes": ["Through its 6 F, Li shares corners with 6 Rh. Through its 6 F, Rh shares corners with 2 Li and 4 Rh (Rh–F–Rh 130°). That count leaves out K.", "No moments survive from a start with parallel spins.", "The band gap is direct, at the zone-boundary point k = (0, 0, 1.5). Here k is in the reciprocal axes of the conventional cell."]}, "run_times": {"relaxation_and_ground_state": ["The learned potential PET-MAD, first guess at the structure, which DFT may not use (18 atoms): 13 s on 4 vCPUs (AMD EPYC).", "r²SCAN single point, 2 runs (18 atoms): 16 s (50 k-points, spin-polarised) and 18 s (196 k-points) on 4 vCPUs (Intel Xeon).", "r²SCAN relaxation (18 atoms, 50 k-points, 5 steps): 16 s on 4 vCPUs (Intel Xeon).", "r²SCAN single point with band energies, 2 runs (18 atoms, 50 k-points): 11 s (bands at 3 k-points) and 29 s (bands at 32 k-points) on 4 vCPUs (Intel Xeon).", "Together these used 6.9 vCPU-minutes."]}}